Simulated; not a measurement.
{"formula": "Sr3CaO4", "space_group": "Cmmm", "property": "band gap", "method": {"name": "HSE06, without phonons or spin–orbit coupling, but for the values that name the coupling", "program": "dft", "known_error": "In our tests on four oxides of alkali or alkaline-earth metals to which it gave over 4 eV, HSE06 was 1.0 to 1.7 eV narrower than the measured band gap."}, "notes": ["Coordinates of k are in the reciprocal axes of the conventional cell.", "In hindsight, the tests on four oxides probably overstate HSE06's error by about a fifth, since for Li₂O and CaO they set its indirect gap against a measured one that is probably direct. With its direct gaps for those two, HSE06 is about 0.8 to 1.35 eV too narrow."], "caution": "The crystal's structure or ground state is in some doubt; see the notes after the results.", "structure": {"cell": {"a": 7.18, "b": 10.144, "c": 3.587}, "sites": [["Sr", "2a", 0, 0, 0], ["Sr", "4f", 0.25, 0.25, 0.5], ["Ca", "2b", 0.5, 0, 0], ["O", "4h", 0.2591, 0, 0.5], ["O", "4i", 0, 0.2551, 0]], "relaxed_in": "r²SCAN", "starting_structure": "a calculated one from the Alexandria database"}, "values": {"band_gap_eV": 4.81, "gap_type": "indirect", "valence_top_at": "Γ", "conduction_bottom_at": "zone-boundary point k = (0, 1, 0.5)", "least_direct_gap_eV": 4.84, "least_direct_gap_at": "Γ", "band_gap_with_spin_orbit_eV": 4.79}, "ground_state": {"method": "r²SCAN", "program": "dft", "energy_above_hull_meV_per_atom": 27, "band_gap_eV": 3.78, "magnetic_order": "none"}, "notes_on_the_results": {"notes": ["The gap with spin–orbit coupling is HSE06's, less the 0.02 eV that the coupling takes from the gap in r²SCAN on this structure.", "The remaining notes are on the crystal's structure and ground state.", "Learned potentials relaxed some other structures of this formula and put them higher, and DFT didn't calculate them, so one may still be lower."]}, "run_times": {"this_property": ["HSE06 single point with band energies, 2 runs (8 atoms, 54 k-points, bands at 1 k-point): 23 s each on 16 vCPUs (Intel Xeon).", "r²SCAN+SOC single point with band energies (8 atoms, 80 k-points, with a search for the band edges): 74 s on 16 vCPUs (AMD EPYC).", "Together these used 32 vCPU-minutes.", "Of these, the runs added for a study of the band edges with spin–orbit coupling used 20 vCPU-minutes."]}}